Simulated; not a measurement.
{"material": "amorphous B₆₁Al₃₉ oxide", "family": "silicate glasses and oxynitrides", "design": {"base": "B", "second": "Al", "second_percent": 39, "third": null, "third_percent": 0, "fourth": null, "fourth_percent": 0, "nitrogen": 0}, "nominal_atomic_percent": {"Al": 15.6, "B": 24.4, "O": 60.0}, "method": "One cell of this glass, which learned potentials quenched from the melt and DFT then relaxed. One cell's values scatter about the glass's. Springs kept the hot anions from pairing. So fast a quench leaves more disorder than a real glass has, and the composition may really crystallise or unmix. VASP then calculated the cells in r²SCAN+rVV10 at one k-point, without spin. A cell counts as relaxed if no force is over 0.15 eV/Å. A learned potential proposes how the ions follow a strain or a field, and directions in which it slides are pinned. That can leave one cell's modulus a fifth too high. The moduli are Voigt's averages, an upper bound. Neighbours are counted within 1.32 times the cation's usual distance to its three nearest anions, and their means are over the cations. The mean bond length averages each kind of bond's median. The formation energy is from the elements' crystals and molecules, whose runs had their own cutoff and k-meshes, with no correction. The electrons' responses are plain r²SCAN's. The spectrum is of independent electrons on a finer mesh, with the empty bands raised by HSE06's shift. Tauc's line is fitted where α is 30,000 to 200,000 per cm, and no gap is given where it ends well below the cells' lowest transitions. The index is at 633 nm, from ε∞ in a finite field, with that spectrum's dispersion.", "check_against_measurements": {"summary": "Against measurements on dense films and bulk glasses of oxides and oxynitrides, this method's mean error, and its root-mean-square error in a change, were: density 1% low and 5% (45 cases); Young's modulus 18% low and 21% (29 cases); index 1% high and 3% (34 cases); dielectric constant κ 3% low and 37% (76 cases); Tauc gap 13% low and 23% (31 cases, and 1 with no value). Over amorphous materials of all sorts, they were 1% high and 2% for 50 bond lengths, and 1% high and 13% for 53 coordination numbers. No formation energy or thermal conductivity was compared.", "properties": {"density": {"bar": "met", "least_change_taken_as_resolved": "12%"}, "Young's modulus": {"bar": "missed, with an error in a change of 21% (23% among films), against a bar of 11% and 64% for predicting no change", "least_change_taken_as_resolved": "26%"}, "refractive index": {"bar": "missed, with an error in a change of 4.1% among films, against a bar of 3.5% and 19% for predicting no change", "least_change_taken_as_resolved": "7%"}, "dielectric constant κ": {"bar": "missed, with an error in a change of 37% (45% among films), against a bar of 15% and 90% for predicting no change", "least_change_taken_as_resolved": "57%"}, "Tauc gap": {"bar": "missed, with an error in a change of 23%, against a bar of 9% and 39% for predicting no change", "least_change_taken_as_resolved": "26%"}, "mean bond length": {"bar": "missed, with an error in a change of 2.7% among films, against a bar of 2% and 22% for predicting no change", "least_change_taken_as_resolved": "4%"}, "mean coordination number": {"bar": "missed, with an error in a change of 13% (15% among films), against a bar of 10% and 69% for predicting no change", "least_change_taken_as_resolved": "17%"}}}, "atoms_in_the_cell": {"Al": 15, "B": 25, "O": 60}, "density_g_per_cm3": 2.257, "youngs_modulus_gpa": 50.602, "mean_coordination": 3.575, "mean_bond_length_angstrom": 1.578, "formation_energy_ev_per_atom": -2.734, "static_dielectric_constant": 4.98, "refractive_index": 1.529, "tauc_gap_ev": 6.791, "bulk_modulus_gpa": 32.742, "shear_modulus_gpa": 20.364, "electronic_dielectric_constant": 2.31, "hse06_gap_between_levels_at_gamma_ev": 6.323, "failures": [], "structure_from_the_learned_potential": {"cubic_cell_side_angstrom": 10.633, "positions_angstrom": {"Al": [[9.262, 2.473, 5.543], [8.741, 0.225, 4.139], [0.935, 9.215, 5.025], [5.944, 8.445, 9.076], [1.48, 10.041, 8.291], [3.107, 7.835, 10.253], [6.07, 1.68, 5.202], [4.953, 3.625, 9.163], [4.583, 1.0, 8.234], [6.42, 5.881, 0.647], [5.361, 7.311, 5.872], [9.071, 8.873, 9.529], [5.655, 9.827, 3.794], [4.95, 4.276, 4.029], [2.12, 7.606, 7.305]], "B": [[3.778, 5.65, 5.983], [0.971, 1.153, 4.38], [2.718, 2.806, 4.398], [2.755, 4.983, 10.136], [9.918, 8.784, 2.806], [1.083, 9.347, 0.026], [4.038, 3.187, 6.357], [4.757, 1.651, 0.377], [8.747, 0.908, 9.788], [9.224, 10.527, 1.459], [10.451, 6.388, 8.364], [9.3, 7.625, 6.641], [6.061, 6.106, 8.48], [2.738, 0.523, 10.302], [0.169, 4.639, 10.008], [5.236, 9.969, 6.685], [10.131, 4.652, 3.961], [5.709, 3.58, 1.441], [7.632, 8.457, 5.145], [5.215, 8.292, 1.34], [0.402, 6.559, 4.991], [8.828, 4.739, 1.864], [8.996, 3.073, 0.218], [10.067, 1.334, 7.807], [8.889, 7.15, 1.376]], "O": [[4.756, 5.815, 4.98], [9.986, 5.463, 9.245], [5.713, 7.081, 1.627], [1.675, 0.012, 4.44], [8.595, 0.558, 2.409], [8.97, 7.738, 0.23], [0.575, 5.318, 4.484], [3.173, 2.341, 5.622], [5.281, 1.794, 9.724], [5.498, 0.679, 6.604], [8.377, 3.582, 1.323], [7.835, 1.496, 5.121], [5.917, 4.321, 2.568], [5.438, 0.847, 3.878], [1.39, 5.03, 10.364], [1.267, 9.087, 6.757], [9.909, 4.901, 2.614], [7.451, 9.19, 9.092], [8.314, 2.12, 10.179], [6.451, 6.656, 9.692], [9.885, 6.793, 5.754], [7.423, 9.553, 4.298], [9.363, 7.558, 2.603], [9.127, 0.554, 8.552], [0.244, 9.174, 9.516], [0.664, 0.842, 7.722], [9.271, 3.914, 4.651], [5.283, 2.301, 1.437], [1.027, 6.375, 7.822], [2.648, 8.53, 8.702], [9.494, 7.436, 8.014], [5.094, 9.134, 5.593], [3.639, 0.91, 0.59], [10.225, 9.594, 1.73], [5.878, 4.248, 0.225], [10.244, 3.477, 10.485], [5.821, 4.839, 8.227], [3.428, 4.509, 6.521], [4.767, 8.564, 10.602], [9.994, 9.316, 4.071], [8.928, 10.538, 0.101], [4.404, 2.681, 7.656], [5.849, 7.187, 7.611], [5.083, 9.216, 2.298], [8.5, 8.648, 6.215], [1.779, 8.367, 0.617], [5.413, 3.291, 5.459], [1.478, 2.342, 3.985], [2.978, 0.489, 8.932], [1.31, 7.528, 4.753], [8.152, 5.89, 1.398], [5.01, 9.685, 8.013], [3.371, 3.824, 9.875], [6.884, 7.37, 5.002], [3.364, 3.717, 3.648], [1.516, 0.055, 0.059], [3.506, 6.928, 6.46], [10.219, 1.173, 4.705], [9.631, 2.458, 7.205], [3.457, 6.156, 10.186]]}}, "structure_relaxed_by_dft": {"cubic_cell_side_angstrom": 10.634, "positions_angstrom": {"Al": [[9.257, 2.49, 5.549], [8.735, 0.246, 4.13], [0.942, 9.225, 5.016], [5.94, 8.434, 9.08], [1.48, 10.027, 8.3], [3.1, 7.833, 10.268], [6.071, 1.687, 5.222], [4.969, 3.614, 9.167], [4.579, 0.987, 8.251], [6.427, 5.88, 0.639], [5.361, 7.314, 5.861], [9.074, 8.867, 9.529], [5.651, 9.845, 3.8], [4.967, 4.283, 4.036], [2.127, 7.605, 7.318]], "B": [[3.773, 5.655, 5.983], [0.961, 1.172, 4.376], [2.711, 2.822, 4.407], [2.763, 4.974, 10.143], [9.924, 8.784, 2.803], [1.068, 9.363, 0.061], [4.03, 3.187, 6.378], [4.769, 1.643, 0.393], [8.723, 0.894, 9.763], [9.223, 10.525, 1.444], [10.457, 6.388, 8.368], [9.313, 7.633, 6.637], [6.063, 6.09, 8.468], [2.722, 0.534, 10.329], [0.17, 4.623, 10.008], [5.248, 9.969, 6.696], [10.135, 4.651, 3.958], [5.732, 3.576, 1.449], [7.637, 8.467, 5.133], [5.225, 8.299, 1.342], [0.414, 6.574, 4.956], [8.816, 4.721, 1.859], [8.976, 3.059, 0.203], [10.073, 1.326, 7.796], [8.889, 7.142, 1.372]], "O": [[4.76, 5.819, 4.979], [9.99, 5.458, 9.245], [5.737, 7.09, 1.618], [1.665, 0.03, 4.429], [8.593, 0.553, 2.397], [8.97, 7.734, 0.225], [0.584, 5.323, 4.465], [3.158, 2.349, 5.635], [5.289, 1.782, 9.735], [5.52, 0.68, 6.627], [8.361, 3.563, 1.316], [7.831, 1.51, 5.123], [5.932, 4.324, 2.574], [5.413, 0.858, 3.911], [1.396, 5.002, 10.368], [1.276, 9.081, 6.749], [9.897, 4.878, 2.609], [7.449, 9.181, 9.095], [8.295, 2.111, 10.15], [6.451, 6.648, 9.682], [9.914, 6.816, 5.744], [7.423, 9.572, 4.294], [9.363, 7.556, 2.605], [9.117, 0.536, 8.529], [0.243, 9.186, 9.533], [0.668, 0.827, 7.728], [9.268, 3.936, 4.67], [5.319, 2.289, 1.449], [1.031, 6.375, 7.818], [2.647, 8.525, 8.712], [9.507, 7.445, 8.015], [5.102, 9.141, 5.594], [3.634, 0.928, 0.611], [10.23, 9.589, 1.715], [5.885, 4.245, 0.224], [10.221, 3.471, 10.478], [5.84, 4.816, 8.219], [3.439, 4.519, 6.543], [4.766, 8.565, 10.6], [9.994, 9.333, 4.064], [8.924, 10.533, 0.085], [4.404, 2.669, 7.667], [5.837, 7.179, 7.602], [5.097, 9.225, 2.303], [8.498, 8.647, 6.212], [1.785, 8.382, 0.632], [5.409, 3.296, 5.47], [1.466, 2.371, 3.993], [2.97, 0.48, 8.955], [1.306, 7.552, 4.686], [8.15, 5.879, 1.387], [5.009, 9.677, 8.022], [3.391, 3.818, 9.88], [6.883, 7.377, 4.994], [3.375, 3.734, 3.67], [1.502, 0.071, 0.1], [3.496, 6.941, 6.442], [10.209, 1.187, 4.708], [9.634, 2.459, 7.209], [3.457, 6.157, 10.195]]}}, "run_times": ["melt and quench on the learned potential PET-MAD-S 1.6 (with VASP's single points, to correct its pressure), 6 runs (100 atoms): 3,479 to 6,987 s each on 4 vCPUs (AMD EPYC, Intel Xeon).", "r²SCAN+rVV10 relaxation in VASP, 6 runs (100 atoms): 214 to 363 s each on 16 vCPUs (AMD EPYC).", "r²SCAN response to a field in VASP, 4 runs (100 atoms): 821 to 1,258 s each on 16 vCPUs (AMD EPYC, Intel Xeon).", "r²SCAN+rVV10 force constants in VASP, 4 runs (100 atoms): 453 to 634 s each on 16 vCPUs (AMD EPYC, Intel Xeon).", "r²SCAN+rVV10 elastic constants in VASP, 6 runs (100 atoms): 553 to 1,588 s each on 16 vCPUs (AMD EPYC, Intel Xeon).", "HSE06 levels in VASP, 4 runs (100 atoms): 97 to 132 s each on 16 vCPUs (AMD EPYC, Intel Xeon).", "r²SCAN optical spectrum in VASP, 4 runs (100 atoms): 289 to 516 s each on 16 vCPUs (AMD EPYC, Intel Xeon)."]}